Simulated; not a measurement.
{"formula": "Rb2ZnBr4", "space_group": "Pnma", "property": "electric field gradients and quadrupole couplings", "method": {"name": "r²SCAN+rVV10", "program": "dft", "known_error": "In our tests on 74 crystals, 83 quadrupole couplings of various elements lay typically 10% from the measured ones, and within 25% four times in five, though small ones can be far off."}, "notes": ["The gradients are for atoms at rest. Vzz is the tensor's principal value of largest size. A coupling is the size of eQVzz/h, for the isotope's tabulated quadrupole moment Q (Stone, IAEA, INDC(NDS)-0833, 2021). A site's number counts its element's sites in the structure's order.", "The remaining notes are on the crystal's structure and ground state.", "The gap of a halide in r²SCAN+rVV10 is typically 25 to 35% too narrow, by our tests."], "caution": "Some of these results are doubtful; see the notes after them.", "structure": {"cell": {"a": 9.66, "b": 7.488, "c": 13.178}, "sites": [["Rb", "4c", 0.0207, 0.25, 0.1707], ["Rb", "4c", 0.3778, 0.25, 0.9163], ["Zn", "4c", 0.2741, 0.25, 0.5763], ["Br", "4c", 0.0205, 0.25, 0.9082], ["Br", "4c", 0.1849, 0.25, 0.4055], ["Br", "8d", 0.1746, 0.5079, 0.6548]], "relaxed_in": "r²SCAN+rVV10", "starting_structure": "a calculated one from the Materials Project"}, "values": {"sites": {"Rb1": {"Vzz_1e21_V_per_m2": -2.31, "asymmetry": 0.87, "isotope": "87Rb", "quadrupole_coupling_size_MHz": 7.45, "highest_NQR_line_MHz": 4.17}, "Rb2": {"Vzz_1e21_V_per_m2": 1.4, "asymmetry": 0.64, "isotope": "87Rb", "quadrupole_coupling_size_MHz": 4.53, "highest_NQR_line_MHz": 2.41}, "Zn": {"Vzz_1e21_V_per_m2": 0.76, "asymmetry": 0.85, "isotope": "67Zn", "quadrupole_coupling_size_MHz": 2.26, "highest_NQR_line_MHz": 0.612}, "Br1": {"Vzz_1e21_V_per_m2": 23.2, "asymmetry": 0.02, "Vzz_axis": "towards a neighbouring Zn", "isotope": "79Br", "quadrupole_coupling_size_MHz": 173, "highest_NQR_line_MHz": 86.5}, "Br2": {"Vzz_1e21_V_per_m2": 20.6, "asymmetry": 0.08, "Vzz_axis": "towards a neighbouring Zn", "isotope": "79Br", "quadrupole_coupling_size_MHz": 154, "highest_NQR_line_MHz": 77.1}, "Br3": {"Vzz_1e21_V_per_m2": 20.2, "asymmetry": 0.11, "Vzz_axis": "towards a neighbouring Zn", "isotope": "79Br", "quadrupole_coupling_size_MHz": 151, "highest_NQR_line_MHz": 75.5}}}, "ground_state": {"method": "r²SCAN+rVV10", "program": "dft", "energy_above_hull_meV_per_atom": 0, "magnetic_order": "none"}, "notes_on_the_results": {"notes": ["By Löwdin's projections, Br1's p orbital along the axis of Vzz holds 1.79 electrons, and the two across it 1.95 each on average; Br2's p orbital along the axis of Vzz holds 1.80 electrons, and the two across it 1.95 each on average; Br3's p orbital along the axis of Vzz holds 1.80 electrons, and the two across it 1.95 each on average. These counts move charge from anions to cations, so they compare only between sites with like neighbours, and to about 0.03 electron. In our tests an imbalance of under 0.2 electron followed the gradient poorly.", "Where the asymmetry is near 1, Vzz's sign and axis say little.", "The remaining notes are on the crystal's structure and ground state.", "The crystal's relaxation began in space group Pna2_1 with 28 atoms in the primitive cell, and ended within 0.03 Å of the higher symmetry of space group Pnma."]}, "run_times": {"this_property": ["r²SCAN+rVV10 single point with electric field gradients (28 atoms, 54 k-points): 31 s on 16 vCPUs (AMD EPYC).", "r²SCAN+rVV10 single point (28 atoms, 54 k-points): 44 s on 16 vCPUs (AMD EPYC).", "Together these used 20 vCPU-minutes."]}}